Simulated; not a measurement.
{"formula": "V6PdAl", "space_group": "Pm-3", "property": "optical response and colour of a metal", "method": {"name": "r²SCAN", "program": "dft", "known_error": "In our tests on 21 metals, its reflectance near 633 nm missed the measured one by 4 percentage points in the median, but by 19 to 28 in copper, TiN and AuAl₂, and in an earlier test by 38 in VN."}, "notes": ["The spectrum is that of independent particles, without local fields or spin–orbit coupling. The free electrons' damping isn't calculated, but taken as 0.1 eV. The transitions between bands are smeared by 0.1 eV, and their lifetimes, which would smooth peaks and dips, are left out.", "A reflectance is a flat surface's at normal incidence, and the colour is that of its mirror reflection in daylight. They and ε are means over polarisations. The film is free-standing and has that mean ε, and the sunlight is AM1.5G. The sphere is far smaller than the wavelength, and a value for a range is a mean over photon energy.", "These are the figures of the magnetic order that is given, and can change much with that order. The plasma energy and colour can be far off if the moments are false. Its magnetic order, with its orbitals, has less symmetry than the structure, and so adds to any difference between polarisations. Domains, or warmth, would average that part out.", "The lowest plasmon is taken as the first energy at which ε₁ rises through zero with an ε₂ under 2, or under 5 if that zero is sharp. The strongest peak of energy loss can lie far higher. Over 8 eV ε₁ often grazes zero, so the plasmon can be many eV wide, and another zero could have counted. Its energy hasn't been tested against measurement."], "caution": "The crystal's structure or ground state is in some doubt; see the notes after the results.", "structure": {"cell": {"a": 4.798}, "sites": [["V", "6f", 0.2496, 0, 0.5], ["Pd", "1a", 0, 0, 0], ["Al", "1b", 0.5, 0.5, 0.5]], "relaxed_in": "r²SCAN", "starting_structure": "a calculated one from the Open Quantum Materials Database"}, "values": {"unscreened_plasma_energy_of_free_electrons_eV": 2.34, "polarisation_of_plasmon_and_onset": "in the direction in which the crystal conducts best", "lowest_plasmon_eV": 17.21, "interband_onset_eV": null, "reflectance_percent": {"450 nm": 60, "550 nm": 63, "633 nm": 65, "650 nm": 65}, "permittivity_at_633_nm": {"ε1": -6.9, "ε2": 32}, "interband_ε2": {"0.5 eV": 100, "0.75 eV": 59, "1 eV": 55, "1.25 eV": 55, "1.5 eV": 44, "2 eV": 31, "3 eV": 18, "5 eV": 9.3}, "plasmonic_quality_−ε1/ε2_at_633_nm": 0.22, "colour_CIELAB": {"L*": 83, "a*": 1, "b*": 3, "C*": 3}, "sunlight_absorbed_by_an_opaque_piece_percent": 35, "daylight_through_a_10_nm_film_percent": 16, "width_of_hyperbolic_range_eV": null, "absorption_of_a_small_sphere_in_water_um2_per_um3": {"400 to 700 nm": 11, "700 to 1350 nm": 3.1}, "mean_interband_ε2_from_800_to_2500_nm": 59}, "ground_state": {"method": "r²SCAN", "program": "dft", "energy_above_hull_meV_per_atom": 64, "magnetic_order": "antiferromagnetic"}, "notes_on_the_results": {"notes": ["The free electrons' plasma energy is 2.34 eV (2.5 at 55° from a, 2.2 at 41° from c and 2.2 at 36° from b). The plasmon is given for light polarised in the direction in which the crystal conducts best. That polarisation's ε₁ first rises through zero at 0.87 eV, but with an ε₂ of 53 that is too damped to count as a plasmon. The lowest zero that is sharp, or has little loss, is the plasmon at 17.21 eV.", "For light polarised in the direction in which the crystal conducts best, the ε₂ of the transitions between bands is already over 1 at 0.3 eV, the lowest energy that is looked at, so no onset is given. A clear window, in which it stays under 1 just above the plasmon, is looked for only where the plasmon lies under 5 eV.", "At 633 nm, depending on the polarisation, the reflectance runs from 63 to 66%, a contrast of 3 points.", "The absorption of a small sphere of it in water has no strong, clear peak between 0.5 and 5 eV, but rises to 55 μm² per μm³ by 5 eV. The sphere's plasmon needs ε₁ near −3.5 and a small ε₂.", "From 0.73 eV to 0.86 eV, ε₁ is negative for one polarisation and positive for another, and that is the widest of several such stretches. But to count as hyperbolic it has to be larger in size than ε₂ in both, and no such range is 0.05 eV wide. Within that stretch it comes nearest at 0.77 eV, where ε is −4.1 + 62i at 55° from c and 4.4 + 58i at 43° from b.", "The order of its spins splits polarisations that the structure makes alike, so its contrast between polarisations and any hyperbolic range may owe something to that order, and aren't given as values.", "The remaining notes are on the crystal's structure and ground state.", "DFT often gives a metal weak moments that the real one lacks, so this one's may not be real.", "In its magnetic order, a distortion strains the crystal by up to 0.5% and shifts atoms by up to 0.01 Å, which is averaged out in the structure that is given."]}, "run_times": {"this_property": ["r²SCAN single point with independent-particle optics (8 atoms, 864 k-points, 122 bands, k·p interpolation between the k-points, spin-polarised): 98 s on 16 vCPUs (AMD EPYC)."]}}